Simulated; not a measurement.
{"material": "amorphous Al₀.₈Ta₀.₂O₁.₇ on Ge", "family": "amorphous insulators on silicon, germanium and other cubic channels", "design": {"channel": "Ge", "host": "Al", "guest": "Ta", "share": 0.2, "nitrogen": 0}, "what": "one cell of amorphous Al₀.₈Ta₀.₂O₁.₇", "formula": "Al35Ta9O75", "method": "Quenched from the melt with the learned potential PET-MAD, which also gave the vibrations, and relaxed with its cell in r²SCAN (our DFT code). The gap with vibrations is from one snapshot, so its difference from the gap at rest is noisy. A gap is at Γ. It passes over one filled level for every 20 anions, and up to as many empty ones that are spread over fewer than ten atoms. The number of empty levels that are passed over is 3 in r²SCAN, 2 in HSE06, and in dielectric-dependent PBE0 2 at rest and 2 in the snapshot. So those four gaps may not all end on the same level. With 2 empty levels passed over in each, and the same filled ones, the gaps would be 4.55, 5.71, 7.51 and 7.13 eV. Our DFT code is version 0.2.0, and VASP is version 6.6.1, in our patched build r10. PET-MAD gives forces in two ways, as the gradient of its energy and by a quicker direct prediction, which needn't agree with it. This cell was quenched with the gradient, and the glasses in the method's own check against measurements with the direct forces. The optical permittivity is from r²SCAN in VASP.", "check_against_measurements": {"summary": "This method failed its check, against internal photoemission from one group on 12 channels and photoemission from seven groups on silicon. Between channels, a change in the insulator's conduction edge over the channel's valence edge was 0.68 eV off (root mean square), where 0.5 was allowed and predicting no change gives 0.70. A change of insulator was 0.69 eV off for electrons, against 0.64, and 0.87 for holes, against 0.92. Without silica, both were about twice as far off as predicting no change. Against internal photoemission, the conduction edges of insulators other than silica lay 0.5 eV too low on silicon, on average, and 0.5 eV too high on germanium. Barriers for holes were 0.7 eV too high on average, and Al₂O₃'s and HfO₂'s on silicon 0.9 to 2.3 eV too high. Nine of the alloy channels weren't compared, SiGe among them. The channel's gap, which the barrier for electrons subtracts, is unchecked, as are the density, the permittivity and the bonds.", "properties": {}}, "caveats": ["By our own rule, a cell is partly crystallised if its cations' strongest Bragg peak is over half a perfect crystal's. Glassy ones have 0.15 to 0.4 of it, and some lie between.", "The hybrid's gaps of these glasses can miss those of real films by about 2 eV either way. Silica's is 9.9 eV against a measured 8.9 (Afanas'ev and Stesmans, 2000)."], "quench_ps": 13.8, "partly_crystallised": false, "density_g_cm3": 4.046, "optical_permittivity_zz": 2.835, "gap_ev": {"r2scan": 4.622, "hse06": 5.71, "dielectric_dependent_pbe0": 7.51, "dielectric_dependent_pbe0_with_vibrations": 7.134}, "cations": {"Al": {"anions_around": 4.371, "median_bond_angstrom": 1.793}, "Ta": {"anions_around": 5.222, "median_bond_angstrom": 1.92}}, "largest_force_left_ev_angstrom": 0.058, "structure_from_learned_potential": {"lattice_angstrom": [[11.58, 0.0, 0.0], [0.0, 11.58, 0.0], [0.0, 0.0, 11.58]], "sites_fractional": [["Al", 0.7811, 0.3505, 0.8848], ["O", 0.9726, 0.2189, 0.58], ["Al", 0.0672, 0.486, 0.5537], ["O", 0.3863, 0.6187, 0.7105], ["O", 0.6427, 0.6637, 0.6859], ["O", 0.4567, 0.2123, 0.9004], ["O", 0.0536, 0.4165, 0.1122], ["Al", 0.5072, 0.704, 0.738], ["O", 0.2769, 0.3351, 0.0491], ["Al", 0.8263, 0.1275, 0.8106], ["O", 0.7132, 0.1987, 0.8933], ["O", 0.6735, 0.4473, 0.8234], ["O", 0.5443, 0.0651, 0.054], ["O", 0.0381, 0.7146, 0.2939], ["Ta", 0.9295, 0.0373, 0.0631], ["O", 0.8901, 0.0156, 0.8895], ["O", 0.8791, 0.7348, 0.8338], ["O", 0.079, 0.3307, 0.8795], ["O", 0.1811, 0.0113, 0.591], ["O", 0.6249, 0.9749, 0.5683], ["O", 0.3518, 0.9531, 0.9536], ["O", 0.8929, 0.4669, 0.9028], ["O", 0.8062, 0.3491, 0.0423], ["O", 0.2309, 0.9888, 0.2896], ["O", 0.5407, 0.0305, 0.8243], ["Al", 0.1994, 0.1114, 0.7112], ["Ta", 0.6656, 0.3718, 0.4253], ["O", 0.7069, 0.748, 0.1638], ["Al", 0.9498, 0.9781, 0.3723], ["Al", 0.3862, 0.0774, 0.8522], ["Ta", 0.1253, 0.2299, 0.4898], ["O", 0.3223, 0.4149, 0.3041], ["Al", 0.1058, 0.175, 0.922], ["O", 0.021, 0.4179, 0.6817], ["O", 0.2826, 0.6549, 0.9309], ["O", 0.9728, 0.1983, 0.0177], ["Al", 0.7009, 0.523, 0.6877], ["Al", 0.1414, 0.4596, 0.7718], ["O", 0.1876, 0.5355, 0.6303], ["O", 0.4498, 0.4417, 0.9346], ["O", 0.9109, 0.8665, 0.0286], ["Al", 0.3422, 0.8995, 0.3154], ["Al", 0.5847, 0.137, 0.9247], ["O", 0.0282, 0.8714, 0.46], ["Al", 0.7283, 0.781, 0.3137], ["O", 0.5118, 0.5904, 0.2704], ["O", 0.7914, 0.0856, 0.6718], ["O", 0.0689, 0.6618, 0.0541], ["Al", 0.7613, 0.8633, 0.0709], ["O", 0.3391, 0.0366, 0.7148], ["Al", 0.7827, 0.9433, 0.5972], ["O", 0.9971, 0.0231, 0.2174], ["O", 0.2286, 0.5614, 0.202], ["O", 0.0944, 0.3814, 0.4457], ["Al", 0.2827, 0.647, 0.6048], ["Al", 0.5847, 0.9392, 0.7117], ["Al", 0.3687, 0.5581, 0.8589], ["Al", 0.9576, 0.871, 0.8518], ["Al", 0.1987, 0.9203, 0.9875], ["Al", 0.3792, 0.2837, 0.3606], ["O", 0.6011, 0.8263, 0.3685], ["O", 0.1758, 0.2497, 0.6472], ["Al", 0.3483, 0.3226, 0.9116], ["Al", 0.0138, 0.2696, 0.7242], ["Al", 0.1406, 0.6869, 0.9212], ["O", 0.4656, 0.8439, 0.691], ["O", 0.0762, 0.5901, 0.8256], ["O", 0.3057, 0.7457, 0.2945], ["O", 0.8298, 0.7944, 0.561], ["O", 0.722, 0.8758, 0.7335], ["O", 0.2804, 0.4295, 0.8204], ["O", 0.9879, 0.8914, 0.7026], ["O", 0.2142, 0.8384, 0.111], ["O", 0.7557, 0.25, 0.4663], ["O", 0.1112, 0.836, 0.8932], ["O", 0.3522, 0.6039, 0.4738], ["O", 0.6214, 0.2622, 0.1675], ["O", 0.1576, 0.2361, 0.2326], ["O", 0.8387, 0.5812, 0.6934], ["Al", 0.5876, 0.6483, 0.149], ["O", 0.7791, 0.0155, 0.1166], ["Ta", 0.4801, 0.8895, 0.0526], ["Ta", 0.5408, 0.1302, 0.2083], ["Ta", 0.196, 0.3801, 0.1738], ["O", 0.2559, 0.1715, 0.8671], ["O", 0.1138, 0.042, 0.0097], ["Ta", 0.3604, 0.5881, 0.3182], ["Ta", 0.9271, 0.7283, 0.4286], ["O", 0.8475, 0.0238, 0.4764], ["O", 0.6349, 0.5196, 0.0735], ["O", 0.4017, 0.9279, 0.4607], ["O", 0.8734, 0.2709, 0.7888], ["O", 0.7953, 0.6572, 0.3719], ["O", 0.6291, 0.8723, 0.9932], ["O", 0.4505, 0.9436, 0.2056], ["O", 0.0598, 0.127, 0.7822], ["O", 0.7232, 0.4315, 0.2873], ["Al", 0.9245, 0.5861, 0.8186], ["Al", 0.7034, 0.3904, 0.1431], ["O", 0.515, 0.3223, 0.4126], ["O", 0.8564, 0.8627, 0.3214], ["Ta", 0.1483, 0.7085, 0.1814], ["O", 0.6674, 0.457, 0.5594], ["Al", 0.5801, 0.512, 0.9292], ["O", 0.2321, 0.7957, 0.6055], ["Al", 0.9674, 0.3636, 0.9983], ["Al", 0.5572, 0.949, 0.4368], ["Al", 0.842, 0.1571, 0.5459], ["Al", 0.0932, 0.8877, 0.5978], ["O", 0.4011, 0.1946, 0.2397], ["O", 0.4748, 0.7357, 0.0931], ["O", 0.9999, 0.6085, 0.5039], ["O", 0.5896, 0.0704, 0.3473], ["Al", 0.3307, 0.9223, 0.6051], ["O", 0.5195, 0.6396, 0.8768], ["O", 0.0513, 0.1098, 0.3986], ["Al", 0.131, 0.0899, 0.2657], ["Al", 0.7859, 0.7366, 0.7015], ["O", 0.2795, 0.214, 0.4448]]}, "structure_after_r2scan": {"lattice_angstrom": [[11.728, 0.117, 0.169], [0.117, 11.204, 0.084], [0.169, 0.084, 11.787]], "sites_fractional": [["Al", 0.7796, 0.3515, 0.8912], ["O", 0.969, 0.2302, 0.5845], ["Al", 0.077, 0.485, 0.5629], ["O", 0.3874, 0.6247, 0.7094], ["O", 0.6463, 0.6641, 0.684], ["O", 0.442, 0.2111, 0.8856], ["O", 0.057, 0.4122, 0.1064], ["Al", 0.5109, 0.7043, 0.7298], ["O", 0.2842, 0.3331, 0.0505], ["Al", 0.8271, 0.1223, 0.8131], ["O", 0.7062, 0.1946, 0.8925], ["O", 0.6731, 0.452, 0.8286], ["O", 0.5307, 0.0675, 0.0444], ["O", 0.0439, 0.7176, 0.2961], ["Ta", 0.923, 0.0287, 0.0678], ["O", 0.8875, 0.0008, 0.8914], ["O", 0.8897, 0.731, 0.8186], ["O", 0.0822, 0.329, 0.8796], ["O", 0.1562, 0.0446, 0.5815], ["O", 0.6273, 0.9846, 0.5617], ["O", 0.3525, 0.9443, 0.9439], ["O", 0.8922, 0.4673, 0.9027], ["O", 0.8033, 0.3503, 0.0448], ["O", 0.2257, 0.9856, 0.2957], ["O", 0.5336, 0.0294, 0.8139], ["Al", 0.1885, 0.1106, 0.7152], ["Ta", 0.6578, 0.3758, 0.427], ["O", 0.7023, 0.747, 0.1784], ["Al", 0.9444, 0.9846, 0.3711], ["Al", 0.378, 0.069, 0.8376], ["Ta", 0.1279, 0.2168, 0.4995], ["O", 0.3206, 0.4089, 0.3037], ["Al", 0.0951, 0.1668, 0.9197], ["O", 0.0166, 0.4335, 0.6954], ["O", 0.2811, 0.665, 0.9321], ["O", 0.9623, 0.1962, 0.0099], ["Al", 0.7013, 0.5173, 0.687], ["Al", 0.1499, 0.4499, 0.7774], ["O", 0.1954, 0.5293, 0.6387], ["O", 0.4557, 0.4546, 0.9403], ["O", 0.9023, 0.8601, 0.0546], ["Al", 0.3438, 0.9014, 0.3148], ["Al", 0.5734, 0.1371, 0.914], ["O", 0.0314, 0.8789, 0.4533], ["Al", 0.7358, 0.7701, 0.3239], ["O", 0.5105, 0.584, 0.2785], ["O", 0.7925, 0.0882, 0.674], ["O", 0.0744, 0.6644, 0.0628], ["Al", 0.7524, 0.8651, 0.0839], ["O", 0.3305, 0.03, 0.6993], ["Al", 0.7822, 0.9475, 0.5927], ["O", 0.9904, 0.0276, 0.2201], ["O", 0.2325, 0.5617, 0.2016], ["O", 0.1018, 0.3789, 0.4582], ["Al", 0.2846, 0.6452, 0.6051], ["Al", 0.5885, 0.9445, 0.7024], ["Al", 0.371, 0.5702, 0.8595], ["Al", 0.9664, 0.869, 0.8315], ["Al", 0.1989, 0.9211, 0.9805], ["Al", 0.3804, 0.2769, 0.3643], ["O", 0.61, 0.81, 0.3875], ["O", 0.1665, 0.2605, 0.6595], ["Al", 0.3609, 0.3383, 0.9209], ["Al", 0.0081, 0.2741, 0.7264], ["Al", 0.1376, 0.6837, 0.9266], ["O", 0.4739, 0.8466, 0.6763], ["O", 0.0826, 0.5846, 0.8334], ["O", 0.3062, 0.7458, 0.2939], ["O", 0.8356, 0.7963, 0.5619], ["O", 0.7212, 0.8771, 0.7274], ["O", 0.2885, 0.4344, 0.8275], ["O", 0.0037, 0.8919, 0.691], ["O", 0.2218, 0.8448, 0.1067], ["O", 0.754, 0.2551, 0.4674], ["O", 0.1071, 0.8374, 0.8935], ["O", 0.3482, 0.5998, 0.4741], ["O", 0.614, 0.2659, 0.1595], ["O", 0.1633, 0.2334, 0.2303], ["O", 0.8373, 0.5738, 0.6879], ["Al", 0.5857, 0.648, 0.1607], ["O", 0.7683, 0.0239, 0.1189], ["Ta", 0.4743, 0.8849, 0.0496], ["Ta", 0.5447, 0.1242, 0.1998], ["Ta", 0.1964, 0.381, 0.1705], ["O", 0.2391, 0.1365, 0.8603], ["O", 0.1039, 0.0373, 0.0154], ["Ta", 0.3585, 0.5818, 0.321], ["Ta", 0.9368, 0.729, 0.432], ["O", 0.8478, 0.0324, 0.4783], ["O", 0.6345, 0.5266, 0.0733], ["O", 0.4095, 0.9308, 0.4533], ["O", 0.8687, 0.2723, 0.7917], ["O", 0.8131, 0.6468, 0.3791], ["O", 0.6274, 0.8681, 0.0017], ["O", 0.4501, 0.9393, 0.202], ["O", 0.0453, 0.1245, 0.7837], ["O", 0.7133, 0.4335, 0.2859], ["Al", 0.9367, 0.5704, 0.7992], ["Al", 0.6998, 0.3929, 0.1439], ["O", 0.5124, 0.3179, 0.4161], ["O", 0.8545, 0.8638, 0.3294], ["Ta", 0.1536, 0.7152, 0.1826], ["O", 0.6565, 0.4588, 0.5618], ["Al", 0.5831, 0.5279, 0.9318], ["O", 0.2402, 0.8057, 0.595], ["Al", 0.9655, 0.3646, 0.9982], ["Al", 0.5656, 0.9465, 0.4332], ["Al", 0.8431, 0.1669, 0.5503], ["Al", 0.1008, 0.9, 0.5819], ["O", 0.4073, 0.1849, 0.2475], ["O", 0.4726, 0.7271, 0.0966], ["O", 0.02, 0.618, 0.5139], ["O", 0.6009, 0.059, 0.3322], ["Al", 0.3537, 0.9136, 0.5989], ["O", 0.5164, 0.6548, 0.8718], ["O", 0.0455, 0.1183, 0.3954], ["Al", 0.1245, 0.0884, 0.2656], ["Al", 0.7896, 0.7334, 0.6991], ["O", 0.2813, 0.2097, 0.4521]]}, "run_times": ["r²SCAN and HSE06 on the channel's crystal in our DFT code (8 atoms): 44 s on 16 vCPUs (Intel Xeon).", "melt and quench of the insulator on the channel with PET-MAD, 10 runs (239 atoms): 634 to 2,091 s each on 16 vCPUs (AMD EPYC, Intel Xeon).", "r²SCAN relaxation of the stack in our DFT code, 10 runs (239 atoms): 152 to 1,148 s each on 16 vCPUs (AMD EPYC, Intel Xeon).", "melt, quench and vibrations of the glass with PET-MAD, on its energy's gradient, 6 runs (119 atoms): 4,141 to 4,448 s each on 4 vCPUs (AMD EPYC).", "r²SCAN relaxation of the glass in our DFT code, 6 runs (119 atoms): 109 to 292 s each on 16 vCPUs (AMD EPYC).", "levels of the glass in our DFT code, once with HSE06 and twice with dielectric-dependent PBE0, 6 runs (119 atoms): 168 to 453 s each on 16 vCPUs (AMD EPYC, Intel Xeon)."]}